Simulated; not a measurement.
{"formula": "K4MgZnSn2", "space_group": "C2/m", "property": "spin–orbit splittings at the band edges", "method": {"name": "r²SCAN with spin–orbit coupling", "program": "dft", "known_error": "In our tests on 11 semiconductors with no atom heavier than tellurium, r²SCAN's split-off energies were typically 5% under the measured ones (in Carrier and Wei, arXiv:cond-mat/0403409), while its gaps are usually too narrow, and its spin splittings have had only one test against measurement (Sakano et al., arXiv:1205.3005)."}, "notes": ["The bands, and so the gap, were made self-consistent with spin–orbit coupling, with no atom moved.", "The crystal has an inversion, which with time reversal keeps every level twofold, so no band's spins are split.", "Coordinates of k are in the reciprocal axes of the conventional cell."], "caution": "The crystal's structure or ground state is in some doubt; see the notes after the results.", "values": {"r²SCAN_gap_without_the_coupling_eV": 0.39, "r²SCAN_gap_with_the_coupling_eV": 0.39, "valence_top_at": "zone-boundary point k = (0, 1, 0)", "conduction_bottom_at": "near k = (0.11, 0.01, −0.02)", "valence_spin_splitting_meV": 0, "valence_spin_splitting_coefficient_α_eV_Å": 0, "conduction_spin_splitting_meV": 0, "conduction_spin_splitting_coefficient_α_eV_Å": 0}, "structure": {"cell": {"a": 8.6, "b": 10.95, "c": 6.298, "beta": 91.7}, "sites": [["K", "8j", 0.1384, 0.329, 0.7468], ["Mg", "2a", 0, 0, 0], ["Zn", "2c", 0, 0, 0.5], ["Sn", "4i", 0.2527, 0, 0.7385]], "relaxed_in": "r²SCAN", "starting_structure": "a calculated one from the Open Quantum Materials Database"}, "ground_state": {"method": "r²SCAN", "program": "dft", "energy_above_hull_meV_per_atom": 0, "magnetic_order": "none"}, "notes_on_the_results": {"notes": ["Without the coupling, neither edge is a threefold level that lies clear of the other bands, so no split-off energy is given.", "The remaining notes are on the crystal's structure and ground state.", "In r²SCAN, a gap as narrow as this crystal's is often half the real one, or less."]}, "run_times": {"this_property": ["r²SCAN+SOC single point with band energies (8 atoms, 60 k-points, with a search for the band edges over many further k-points): 18 s on 16 vCPUs (Intel Xeon)."]}}